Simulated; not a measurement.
{"formula": "BeRe2O8", "space_group": "P-3m1", "property": "Bader charges", "method": {"name": "r²SCAN+rVV10, with Bader's analysis of the density", "program": "our DFT code", "known_error": "In our tests on over 100 crystals, our DFT code's and VASP's mean charges of an element differed by 0.01 e in the median, and by about 0.3 e at most, in perchlorates, where our DFT code's match a calculation with all the electrons."}, "notes": ["Sites are numbered by element in the order of the structure's list, and are given only where an element's atoms differ by 0.05 e or more.", "A Bader charge is not an oxidation state: in a salt it's usually smaller, and in an alloy it also counts how the atoms share the space.", "Our own script averages the atoms' charges, and gives any maximum of the density on a bond between two like atoms of a non-metal or metalloid to those atoms.", "The values leave out spin–orbit coupling.", "The remaining notes are on the crystal's structure and ground state.", "The gap in r²SCAN+rVV10 is typically 20 to 30% too narrow, by our tests."], "values": {"mean_charges_e": {"Be": 1.81, "Re": 2.99, "O": -0.97}, "charges_of_unlike_sites_e": {"O1": -0.89, "O2": -1.0}, "mean_basin_volumes_Å3": {"Be": 1.4, "Re": 11.2, "O": 15.4}}, "structure": {"cell": {"a": 5.363, "c": 5.99}, "sites": [["Be", "1a", 0, 0, 0], ["Re", "2d", "1/3", "2/3", 0.2736], ["O", "2d", "1/3", "2/3", 0.5601], ["O", "6i", 0.1583, 0.8417, 0.1767]], "relaxed_in": "r²SCAN+rVV10", "starting_structure": "a calculated one, made by putting other elements into a structure from the Materials Project or the Crystallography Open Database and relaxing it with the learned potential PET-OMat"}, "ground_state": {"method": "r²SCAN+rVV10", "program": "our DFT code", "energy_above_hull_meV_per_atom": 35, "magnetic_order": "none"}, "run_times": {"this_property": ["Our DFT code, r²SCAN+rVV10 single point with Bader charges (11 atoms, 336 k-points): 18 s on 4 vCPUs (Intel Xeon)."]}}